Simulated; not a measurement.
{"formula": "SiC", "crystal": "3C-SiC", "space_group": "F-43m", "property": "how much a point defect lowers the lattice thermal conductivity", "of": {"defect": "Er on C's site", "site": "4c (0.25, 0.25, 0.25)", "charge": 3, "unpaired_electrons": 0, "guest's_distance_from_that_site_in_r²SCAN_Å": 1.01, "masses_amu": {"Er": 167.3, "C": 12.0}, "1e20_per_cm3_as_percent_of_the_atoms": 0.1}, "series": ["Defects on C's site in 3C-SiC, at a charge of +3, as scatterers of heat", "Er on C's site in 3C-SiC, at each charge, as a scatterer of heat", "Er on C's site in different crystals, at a charge of +3, as a scatterer of heat"], "method": {"programs": "VASP 6.6.1 for the forces, phono3py 4.13 for three-phonon scattering and the Boltzmann equation, FourPhonon 1.3 for four-phonon scattering, and our own scripts for the sum over the three lowest branches, isotope scattering (by Tamura's formula), relaxations, force constants and T-matrix", "steps": ["The defect's spin and starting structure were taken from a separate search of ours in VASP, among several structures. By that search's energies in r²SCAN, set against HSE06's band edges, this is its stable charge for Fermi levels from 0.36 to 1.09 eV above the valence-band top, in a gap of 2.23 eV.", "It was relaxed in r²SCAN in supercells of 64 and 216 sites, and from r²SCAN's structure in HSE06 and in PBEsol in 64, each at that method's own lattice constants, in a uniform background charge. Since one k-point can distort a defect in the small supercell, r²SCAN relaxed it there with 4 symmetric ones, and the force that one alone then leaves was taken out of the other two methods' relaxations. Its distances and stretching constants are given for the large supercell in r²SCAN, and for the small one in the other two.", "In each of those, force constants were calculated for the guest and its first neighbours, and for any far-moved or spin-bearing atoms and their neighbours, by moves of ±0.02 Å, with symmetry used for equivalent atoms. In r²SCAN's small supercell that was done for the nearest 19 atoms, out to about the second neighbours, and every method takes the outer ones' part from there. HSE06 and PBEsol take the change from the small supercell to the large one from r²SCAN. Further out, to about 8 Å, the change in the force constants comes from the defect's strain and the pure crystal's third-order constants.", "Each phonon's rate of scattering is the T-matrix's, which holds to all orders for one defect in an endless crystal (after Mingo and others, 2010). It's averaged over the defect's orientations, multiplied by the concentration, and added to the phonon's other rates. A rate that is given for a frequency is a weighted mean over the phonons within about 12% of it, each scaled to it as the fourth power (or within about 20% and as the square, for the pure crystal's). So near a sharp resonance it can be far from the rate at that very frequency. Mass and bonds interfere, so their separate parts don't add up to the whole. A resonance here is a frequency at which one scattering channel's phase shift rises through an odd multiple of π/2, where that channel scatters as strongly as it can. It may be sharp or very broad, and is counted only if the shift goes on by at least 0.1π before it falls back. The shifts are found with the crystal's spectrum smoothed over about 0.2% of its highest frequency, so a resonance that needs a sharper feature of that spectrum, such as a flat band's edge, isn't counted. In 200 tests on coarser grids of frequencies and wavevectors, 96% gave the same result within 3%. In the others the lowest resonance moved by up to 60%, or was found on only one grid.", "The pure crystal was relaxed in each method, at 0 K and with no thermal expansion. HSE06's was relaxed in r²SCAN with the hybrid's change in the forces and stress added, as found in a supercell of 64 atoms.", "Its harmonic force constants come from moving each atom by ±0.02 Å, in r²SCAN in a supercell of 216 atoms. HSE06's and PBEsol's are those, plus the method's own difference from r²SCAN in 64 atoms. Each supercell has one k-point, away from Γ, and a cutoff of 420 eV. The dipoles' long-range part has VASP's Born charges in PBEsol, and the electronic permittivity in r²SCAN from our DFT code. It's multiplied by 1.02 in HSE06 and 0.92 in PBEsol, as fitted to their distant force constants.", "Its third- and fourth-order constants were fitted to the forces in small, randomly shaken supercells, in r²SCAN and in PBEsol. HSE06 has no fit of its own. It takes r²SCAN's, with the third order multiplied by 1.02, the ratio of the two methods' cubic forces in one shaken supercell.", "The conductivity is the lattice's alone, with three-phonon, four-phonon and natural isotope scattering, and is a mean over directions unless one is named. Relaxation times were summed over a mesh of 29,791 wavevectors, except in the three lowest branches, which our own script summed over 6,000 distinct ones that crowd towards Γ. There the three- and four-phonon rates are interpolated, with the three-phonon ones near Γ calculated on meshes two and four times as fine. For longer waves than were calculated, both are taken to fall as the square of the frequency. What the full solution of the Boltzmann equation adds to the relaxation times' result was taken from a mesh of 9,261 wavevectors, and the tunnelling between branches was added."], "known_error": "This method missed our pass mark against measurements at 300 K. For 11 impurities that give few free carriers, r²SCAN's added thermal resistivity is typically off by a factor of 1.6, either way, where the mark was 1.5. The worst three are off by 2.5 to 3, and the conductivity itself typically by 22%. Of 21 pairs of their samples that differ clearly, 15 are in the right order. A twelfth impurity gave no result. It's much worse for dopants that give free carriers. For five in Si, 3C-SiC and GaN, the measured added resistivity is typically four times r²SCAN's, and can be far more, probably because the carriers' own scattering is left out. So these values aren't those of a crystal with that many free carriers. The change in the force constants is cut off beyond the nearest atoms, in every method alike. Against r²SCAN's own forces for a frozen sound wave, on ten dopants, that put the bonds' part of the scattering off by about 10% in the middle of the acoustic band, and by a typical factor of 1.5 (2.7 at worst) at the lowest frequencies tested, either way. Against published calculations of 12 defects, r²SCAN's added resistivity is within 40% for nine. For three shallow dopants it's about two to four times smaller than theirs, which we haven't explained."}, "results": {"r²SCAN": {"mean_conductivity_at_300_K_without_free_carriers_W_per_m_K": {"pure": 477, "1e17 per cm³": 470, "1e18 per cm³": 434, "1e19 per cm³": 298, "1e20 per cm³": 104, "1e21 per cm³": 23.5}, "defects_per_cm3_that_lower_it_by": {"a tenth": 1.2e+18, "half": 1.9e+19}, "with_1e20_defects_per_cm3": {"fall_at_300_K_percent": 78, "added_thermal_resistivity_at_300_K_m_K_per_kW": 7.6, "conductivity_at_300_K_with_part_of_the_scattering_W_per_m_K": {"the change of mass alone": 153, "the change of the bonds alone": 170}, "other_conductivities_W_per_m_K": {"at 200 K": {"pure": 921, "with_defects": 124}, "at 400 K": {"pure": 317, "with_defects": 91.4}, "at 600 K": {"pure": 190, "with_defects": 74.4}, "with boundaries that limit free paths to 20 nm, at 300 K": {"pure": 37.9, "with_defects": 25.3}, "with boundaries that limit free paths to 100 nm, at 300 K": {"pure": 115, "with_defects": 47.5}, "with boundaries that limit free paths to 1000 nm, at 300 K": {"pure": 282, "with_defects": 65.9}}, "below_which_half_of_the_heat_is_carried_by_relaxation_times_at_300_K": {"frequency_THz": {"pure": 5.7}, "free_path_nm": {"pure": 470}}, "mean_scattering_rates_of_phonons_at_300_K_per_ns": {"2 THz": {"by_the_defects": 42, "by_their_mass_alone": 3.1, "by_their_bonds_alone": 0.58, "in_the_pure_crystal": 1.9}, "3 THz": {"by_the_defects": 54, "by_their_mass_alone": 34, "by_their_bonds_alone": 6.9, "in_the_pure_crystal": 9.2}, "4 THz": {"by_the_defects": 290, "by_their_mass_alone": 480, "by_their_bonds_alone": 230, "in_the_pure_crystal": 8.1}, "6 THz": {"by_the_defects": 84, "by_their_mass_alone": 160, "by_their_bonds_alone": 110}, "8 THz": {"by_the_defects": 220, "by_their_mass_alone": 69, "by_their_bonds_alone": 220, "in_the_pure_crystal": 28}, "12 THz": {"by_the_defects": 180, "by_their_mass_alone": 78, "by_their_bonds_alone": 180, "in_the_pure_crystal": 100}}}, "lowest_resonance": {"frequency_THz": 2.3}, "the_guest's_neighbours": [{"to": "2 Si", "distance_Å": 2.41, "stretching_constant_eV_per_Å2": 15.0}, {"to": "4 C", "distance_Å": 2.51, "stretching_constant_eV_per_Å2": 2.8}, {"to": "2 Si", "distance_Å": 2.78, "stretching_constant_eV_per_Å2": 6.0}], "C's_neighbours_in_the_pure_crystal": [{"to": "4 Si", "distance_Å": 1.89, "stretching_constant_eV_per_Å2": 10.0}], "principal_stiffnesses_against_moving_that_atom_alone_eV_per_Å2": {"Er": [7.5, 18.1, 31.4], "C in the pure crystal": [25.4, 25.4, 25.4]}}, "HSE06": {"mean_conductivity_at_300_K_without_free_carriers_W_per_m_K": {"pure": 517, "1e17 per cm³": 507, "1e18 per cm³": 460, "1e19 per cm³": 303, "1e20 per cm³": 99.6, "1e21 per cm³": 22.5}, "defects_per_cm3_that_lower_it_by": {"a tenth": 8.7e+17, "half": 1.6e+19}, "with_1e20_defects_per_cm3": {"fall_at_300_K_percent": 81, "added_thermal_resistivity_at_300_K_m_K_per_kW": 8.1, "conductivity_at_300_K_with_part_of_the_scattering_W_per_m_K": {"the change of mass alone": 158, "the change of the bonds alone": 165}, "other_conductivities_W_per_m_K": {"at 200 K": {"pure": 986, "with_defects": 117}, "at 400 K": {"pure": 344, "with_defects": 88.8}, "at 600 K": {"pure": 207, "with_defects": 73.3}, "with boundaries that limit free paths to 20 nm, at 300 K": {"pure": 39.1, "with_defects": 25.8}, "with boundaries that limit free paths to 100 nm, at 300 K": {"pure": 121, "with_defects": 48.1}, "with boundaries that limit free paths to 1000 nm, at 300 K": {"pure": 305, "with_defects": 65.7}}, "below_which_half_of_the_heat_is_carried_by_relaxation_times_at_300_K": {"frequency_THz": {"pure": 5.8}, "free_path_nm": {"pure": 510}}, "mean_scattering_rates_of_phonons_at_300_K_per_ns": {"2 THz": {"by_their_mass_alone": 3.1, "by_their_bonds_alone": 1.1, "in_the_pure_crystal": 1.9}, "3 THz": {"by_the_defects": 46, "by_their_mass_alone": 34, "in_the_pure_crystal": 8.5}, "4 THz": {"by_the_defects": 290, "by_their_mass_alone": 470, "in_the_pure_crystal": 7.4}, "6 THz": {"by_the_defects": 94, "by_their_mass_alone": 160, "by_their_bonds_alone": 140, "in_the_pure_crystal": 22}, "8 THz": {"by_the_defects": 230, "by_their_mass_alone": 70, "by_their_bonds_alone": 230, "in_the_pure_crystal": 28}, "12 THz": {"by_the_defects": 180, "by_their_mass_alone": 77, "by_their_bonds_alone": 190, "in_the_pure_crystal": 91}}}, "lowest_resonance": {"frequency_THz": 1.9}, "the_guest's_neighbours": [{"to": "2 Si", "distance_Å": 2.41, "stretching_constant_eV_per_Å2": 15.5}, {"to": "4 C", "distance_Å": 2.49, "stretching_constant_eV_per_Å2": 2.8}, {"to": "2 Si", "distance_Å": 2.77, "stretching_constant_eV_per_Å2": 6.5}], "C's_neighbours_in_the_pure_crystal": [{"to": "4 Si", "distance_Å": 1.88, "stretching_constant_eV_per_Å2": 10.5}], "principal_stiffnesses_against_moving_that_atom_alone_eV_per_Å2": {"Er": [7.8, 18.6, 33.4], "C in the pure crystal": [26.1, 26.1, 26.1]}}, "PBEsol": {"mean_conductivity_at_300_K_without_free_carriers_W_per_m_K": {"pure": 463, "1e17 per cm³": 457, "1e18 per cm³": 421, "1e19 per cm³": 285, "1e20 per cm³": 96.7, "1e21 per cm³": 22.3}, "defects_per_cm3_that_lower_it_by": {"a tenth": 1.1e+18, "half": 1.8e+19}, "with_1e20_defects_per_cm3": {"fall_at_300_K_percent": 79, "added_thermal_resistivity_at_300_K_m_K_per_kW": 8.2, "conductivity_at_300_K_with_part_of_the_scattering_W_per_m_K": {"the change of mass alone": 145, "the change of the bonds alone": 156}, "other_conductivities_W_per_m_K": {"at 200 K": {"pure": 892, "with_defects": 116}, "at 400 K": {"pure": 306, "with_defects": 85.0}, "at 600 K": {"pure": 182, "with_defects": 69.3}, "with boundaries that limit free paths to 20 nm, at 300 K": {"pure": 37.5, "with_defects": 24.5}, "with boundaries that limit free paths to 100 nm, at 300 K": {"pure": 113, "with_defects": 45.1}, "with boundaries that limit free paths to 1000 nm, at 300 K": {"pure": 279, "with_defects": 61.7}}, "below_which_half_of_the_heat_is_carried_by_relaxation_times_at_300_K": {"frequency_THz": {"pure": 5.5}, "free_path_nm": {"pure": 510}}, "mean_scattering_rates_of_phonons_at_300_K_per_ns": {"2 THz": {"by_the_defects": 130, "by_their_mass_alone": 3.7, "by_their_bonds_alone": 0.63, "in_the_pure_crystal": 2.6}, "3 THz": {"by_the_defects": 72, "by_their_mass_alone": 47, "by_their_bonds_alone": 6.9, "in_the_pure_crystal": 8.7}, "4 THz": {"by_the_defects": 220, "by_their_mass_alone": 630, "by_their_bonds_alone": 210, "in_the_pure_crystal": 7.2}, "6 THz": {"by_the_defects": 110, "by_their_mass_alone": 130}, "8 THz": {"by_the_defects": 200, "by_their_mass_alone": 67, "by_their_bonds_alone": 200, "in_the_pure_crystal": 32}, "12 THz": {"by_the_defects": 190, "by_their_mass_alone": 93, "by_their_bonds_alone": 190, "in_the_pure_crystal": 100}}}, "lowest_resonance": {"frequency_THz": 2.2}, "the_guest's_neighbours": [{"to": "2 Si", "distance_Å": 2.45, "stretching_constant_eV_per_Å2": 13.6}, {"to": "4 C", "distance_Å": 2.49, "stretching_constant_eV_per_Å2": 2.4}, {"to": "2 Si", "distance_Å": 2.78, "stretching_constant_eV_per_Å2": 6.0}], "C's_neighbours_in_the_pure_crystal": [{"to": "4 Si", "distance_Å": 1.89, "stretching_constant_eV_per_Å2": 10.1}], "principal_stiffnesses_against_moving_that_atom_alone_eV_per_Å2": {"Er": [6.8, 17.1, 29.7], "C in the pure crystal": [24.3, 24.3, 24.3]}}}, "structure": {"host": {"cell_in_Å": {"r²SCAN": {"a": 4.354}, "HSE06": {"a": 4.344}, "PBEsol": {"a": 4.358}}, "sites_in_r²SCAN": [["Si", "4a", 0.0, 0.0, 0.0], ["C", "4c", 0.25, 0.25, 0.25]], "starting_structure": "a measured one from the Crystallography Open Database"}, "the_guest's_place_in_r²SCAN_as_fractions_of_the_cell": [0.481, 0.249, 0.251], "nearby_atoms_in_r²SCAN_in_Å_from_the_guest_with_x_along_a_and_y_in_the_plane_of_a_and_b": [["Er", 0.0, 0.0, 0.0], ["Si", 0.52, 1.67, -1.67], ["Si", 0.53, -1.66, 1.66], ["C", 1.22, 2.19, -0.03], ["C", 1.23, -0.02, 2.19], ["C", 1.23, -2.19, 0.02], ["C", 1.22, 0.03, -2.19], ["Si", -2.31, -1.09, -1.11], ["Si", -2.31, 1.11, 1.09], ["Si", 2.36, 1.1, 1.09], ["Si", 2.36, -1.09, -1.1], ["C", -1.0, -2.09, -2.1], ["C", -1.0, 2.1, 2.09], ["C", -1.06, -2.26, 2.26]]}, "notes": {"on all the methods": ["These values are for this defect alone, spread at random, with no clusters or precipitates. The higher concentrations may be far more than the crystal can dissolve.", "A charged defect comes with free carriers or with other defects that balance its charge, and their own scattering is left out, as is any heat that carriers conduct. For a shallow dopant, the free carriers can scatter more than the dopant does.", "The charge's pull on the ions is included only within the supercell. In 16 tests in r²SCAN, carrying it on to 11 Å by Coulomb's law typically raised the added resistivity by about 10% (from −4 to +21%), so it's probably a little low here, unless other charges screen that pull. The rates at the lowest frequencies typically rose by half, and at most nearly threefold, while some others fell. In 56 more tests it moved the lowest resonance by over 10% in about a tenth, and at most by a factor of two.", "The 4f electrons of Er are held in the core, as many as Er³⁺ has.", "In r²SCAN the guest has moved 1.0 Å off the site of the C that it replaces, so it isn't a plain substitution, and is more like an interstitial beside a vacancy.", "Spin–orbit coupling is left out.", "In r²SCAN, the added resistivity at 1e20 per cm³ changes by 9.8% without the finest mesh of wavevectors, by relaxation times, and by 1.6% if the second neighbours' own force constants come from the strain alone.", "In the small supercell, one k-point leaves a force of up to 0.19 eV/Å in r²SCAN on the structure that was relaxed with several. So the defect feels its periodic images strongly there, and the other methods' differences from r²SCAN are less sure.", "The pure crystal's own force constants and scattering rates were calculated once beforehand, in 93 core-hours, which the runs below leave out.", "VASP prints its BRMIX warning once in a charged cell's first, rough run, since that starts from neutral atoms' density. That one is harmless."], "on HSE06": ["Left free, it lost some of the symmetry of r²SCAN's structure in the small supercell, but gained only 1 meV by that. The single k-point lacks that symmetry too and is the likely cause, so it was relaxed again with the symmetry held, and that is the structure used."]}, "run_times": ["r²SCAN relaxation in VASP, 2 runs (64 to 216 atoms): 219 to 826 s each on 32 vCPUs (AMD EPYC).", "r²SCAN relaxation in VASP (64 atoms): 61 s on 16 vCPUs (AMD EPYC).", "r²SCAN force constants in VASP (64 atoms): 825 s on 16 vCPUs (AMD EPYC).", "the change in the force constants, and the supercell's stability, 4 runs: 1 to 3 s each on 4 vCPUs (AMD EPYC, Intel Xeon).", "r²SCAN force constants in VASP, 5 runs (216 atoms): 852 to 1,043 s each on 32 vCPUs (AMD EPYC, Intel Xeon).", "the T-matrix, and the Boltzmann equation in phono3py, 3 runs: 304 to 318 s each on 16 vCPUs (Intel Xeon).", "the scattering's phase shifts, for any resonances, 3 runs: 73 to 100 s each on 16 vCPUs (AMD EPYC, Intel Xeon).", "HSE06 relaxation in VASP, 2 runs (64 atoms): 961 to 1,327 s each on 16 vCPUs (AMD EPYC).", "HSE06 force constants in VASP (64 atoms): 5,059 s on 16 vCPUs (Intel Xeon).", "PBEsol relaxation in VASP (64 atoms): 83 s on 16 vCPUs (AMD EPYC).", "PBEsol force constants in VASP (64 atoms): 364 s on 16 vCPUs (AMD EPYC)."]}